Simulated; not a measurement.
{"formula": "Ba3MnTa4O15", "space_group": "P4/mbm", "property": "relaxed structure and formation energy", "method": {"name": "r²SCAN+U (U = 1.7 eV on Mn)", "program": "dft", "known_error": "On oxides and halides with a U in our tests, it missed measured formation enthalpies by 0.03 eV per atom and volumes by 1% on average. Its competing phases and elements may have used any of our builds. Put on one zero, their energies agreed within 0.13 meV per atom in nine of ten, but about one magnetic run in fifty ended in another state."}, "notes": ["A learned potential took the relaxation's first steps, and DFT finished it. No distortion of lower symmetry was looked for, except any that an order of spins or orbitals brings, so the crystal may be unstable against one.", "The values with spin–orbit coupling rest on a further run, with no atom moved and the spins started along c. All the others leave it out.", "The hull is built from a list of measured and predicted phases of these elements, in the same method. Most of those were relaxed by a learned potential and then loosely by DFT, which in a few left the potential's cell as it was.", "The energies of the metals with a U, and of O₂, F₂ and Cl₂, each have a shift that is fitted to measured formation enthalpies.", "A label such as Ba1 counts that element's sites, in the structure's order.", "The formation energy is relative to bcc Ba, Mn's fitted energy, bcc Ta and O₂'s fitted energy.", "Our list of phases has no other structure of this formula, so none was compared.", "Its gap is called direct or indirect in the zone of the magnetic cell, which is twice as large as the crystal's primitive cell and folds its bands.", "In our tests on oxides, the gap in r²SCAN with a U missed measured ones by 0.5 eV on average, and was about as often too wide as too narrow.", "r²SCAN+U can choose the wrong magnetic order, or give one to a crystal that really has none."], "values": {"formation_energy_eV_per_atom": -3.175, "energy_above_hull_meV_per_atom": 24, "band_gap_eV": 1.1, "gap_is_direct": true, "least_direct_gap_eV": 1.1, "density_g_per_cm3": 7.7, "volume_Å3_per_atom": 13.42, "magnetic_order": "antiferromagnetic", "kind_of_order_is_decided_in_this_method": true, "net_moment_μB_per_formula_unit": 0.0, "formation_energy_with_spin_orbit_eV_per_atom": -3.172, "band_gap_with_spin_orbit_eV": 1.09, "dimensions_of_bonding": 3, "is_polar": false, "nearest_neighbours_Å": {"Mn–O": 1.88, "Ta–O": 1.9, "Ba–O": 2.77}, "neighbours": {"Ba1": "12 O (4 at 2.77 and 8 at 2.80 Å) [BaO₁₂ cuboctahedron]", "Ba2": "15 O (7 at 2.78 to 2.91 and 8 at 3.35 to 3.38 Å)", "Mn": "6 O (4 at 1.88 and 2 at 1.97 Å) [MnO₆ octahedron, angles 87 to 93°]", "Ta": "6 O at 1.90 to 2.07 Å [TaO₆ octahedron, angles 86 to 97°]", "O1": "2 Mn at 1.97 Å (180° apart) and 2 Ba at 2.83 Å", "O2": "2 Ta at 1.98 Å (136° apart) and 2 Ba at 2.91 Å", "O3": "2 Ta at 1.98 Å (172° apart) and 3 Ba (1 at 2.77, 1 at 3.35 and 1 at 3.38 Å)", "O4": "1 Mn at 1.88 Å, 1 Ta at 1.90 Å (Mn–O–Ta 148°) and 2 Ba at 2.78 Å", "O5": "2 Ta at 2.01 and 2.07 Å (177° apart) and 4 Ba (2 at 2.80 and 2 at 3.36 Å)"}, "shortest_distances_of_other_pairs_Å": {"Ba–Mn": 3.45, "Ba–Ta": 3.49, "Mn–Ta": 3.64, "Ta–Ta": 3.68, "Ba–Ba": 3.95, "Mn–Mn": 3.95}, "lowest_mixture_of_other_formulas": [{"formula": "BaTa2O6", "space_group": "Pbam", "share_of_atoms": 0.783, "formation_energy_eV_per_atom": -3.382, "structure_is_by_analogy": true}, {"formula": "BaMnO3", "space_group": "P6_3mc", "share_of_atoms": 0.217, "formation_energy_eV_per_atom": -2.539, "structure_is_from": "the Materials Project"}], "energy_above_that_mixture_meV_per_atom": 24}, "structure": {"cell": {"a": 12.502, "c": 3.948}, "sites": [["Ba", "2a", 0, 0, 0], ["Ba", "4g", 0.1599, 0.6599, 0], ["Mn", "2c", 0, 0.5, 0.5], ["Ta", "8j", 0.0736, 0.2184, 0.5], ["O", "2d", 0, 0.5, 0], ["O", "4h", 0.2808, 0.7808, 0.5], ["O", "8i", 0.0763, 0.2081, 0], ["O", "8j", 0.004, 0.6506, 0.5], ["O", "8j", 0.0683, 0.8569, 0.5]], "relaxed_in": "r²SCAN+U (U = 1.7 eV on Mn)", "before_relaxation": {"source": "a calculated one from the Open Quantum Materials Database", "space_group": "P4/mbm", "cell": {"a": 12.528, "c": 3.973}, "sites": [["Ba", "2a", 0, 0, 0], ["Ba", "4g", 0.161, 0.661, 0], ["Mn", "2c", 0, 0.5, 0.5], ["Ta", "8j", 0.0744, 0.2177, 0.5], ["O", "2d", 0, 0.5, 0], ["O", "4h", 0.2792, 0.7792, 0.5], ["O", "8i", 0.0779, 0.2081, 0], ["O", "8j", 0.0048, 0.6519, 0.5], ["O", "8j", 0.0676, 0.8574, 0.5]]}}, "notes_on_the_results": {"notes": ["Through its 12 O, Ba1 shares faces with 6 Ba and 8 Ta, and corners with 8 Ba. Through its 15 O, Ba2 shares faces with 4 Ba, 2 Mn and 8 Ta, and corners with 9 Ba. Through its 6 O, Mn shares faces with 4 Ba, and corners with 2 Mn (Mn–O–Mn 180°) and 4 Ta. Through its 6 O, Ta shares faces with 6 Ba, and corners with 1 Mn and 5 Ta (Ta–O–Ta 136 to 177°).", "Occupations of the d shells' natural orbitals, out of 1 for each spin, with U = 1.7 eV on Mn: Mn, majority 0.99 × 3, 0.48, 0.44 and minority 0.31, 0.30, 0.16 × 2, 0.12."]}, "run_times": {"relaxation_and_ground_state": ["The learned potential PET-OMat, first guess at the structure, which DFT may not use (46 atoms): 7 s on 4 vCPUs (AMD EPYC).", "r²SCAN+U single point, 2 runs (46 atoms, 16 k-points, spin-polarised): 31 to 51 s each on 4 vCPUs (AMD EPYC).", "r²SCAN+U single point, 10 runs: from 14 s (46 atoms, 81 k-points, light settings) to 91 s (46 atoms, 144 k-points, spin-polarised) on 16 vCPUs (AMD EPYC), summing to 8.6 min.", "r²SCAN+U search for the lowest filling of the orbitals (46 atoms, 4 k-points, spin-polarised, light settings): 87 s on 4 vCPUs (AMD EPYC).", "r²SCAN+U relaxation, 2 runs (spin-polarised, 6 steps): 64 s (46 atoms, 90 k-points) and 64 s (92 atoms, 8 k-points) on 16 vCPUs (AMD EPYC).", "r²SCAN+U single point with band energies, 3 runs (92 atoms, spin-polarised): from 43 s (8 k-points, bands at 7 k-points) to 94 s (45 k-points, bands at 30 k-points) on 16 vCPUs (AMD EPYC), summing to 3.2 min.", "r²SCAN+U+SOC single point with band energies (92 atoms, 8 k-points, bands at 7 k-points): 3.8 min on 16 vCPUs (AMD EPYC).", "Together these used 4.9 vCPU-hours."]}}